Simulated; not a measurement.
{"formula": "CsRhF5", "space_group": "Imma", "property": "refractive index and optical absorption", "method": {"name": "r²SCAN by independent particles, moved to HSE06's gap, without excitons, local fields, phonons or spin–orbit coupling", "program": "dft", "known_error": "We have no test on magnets, and in our tests on 54 other crystals with direct gaps over 1.2 eV, it missed the refractive index measured below the gap by 3% on average."}, "notes": ["The onsets share the error of HSE06's gap. In our one test on a magnet of a 4d or 5d metal HSE06's gap was about 2 eV wider than the measured one, and in 44 magnetic insulators of 3d metals it missed by 0.7 eV on average.", "The remaining notes are on the crystal's structure and ground state.", "r²SCAN can choose the wrong magnetic order, or give one to a crystal that really has none."], "caution": "Some of these results are doubtful; see the notes after them.", "values": {"refractive_index_at_long_wavelengths": 1.64, "electronic_permittivity": 2.71, "refractive_index_at_589_nm": 1.69, "refractive_index_at_589_nm_by_polarisation": {"along a": 1.72, "along b": 1.68, "along c": 1.68}, "birefringence_at_long_wavelengths": 0.007, "birefringence_at_589_nm": 0.039, "abbe_number": null, "onset_of_direct_absorption_at_1_per_μm_eV": 3.35, "onset_above_band_gap_eV": 0.7, "onset_of_direct_absorption_at_10_per_μm_eV": 3.39, "direct_absorption_at_589_nm_per_μm": 0, "efficiency_of_an_ideal_solar_cell_0.5_μm_thick_by_direct_absorption_percent": 2.1}, "structure": {"cell": {"a": 7.622, "b": 8.466, "c": 8.31}, "sites": [["Cs", "4e", 0, 0.25, 0.7149], ["Rh", "4c", 0.25, 0.25, 0.25], ["F", "4e", 0, 0.25, 0.3235], ["F", "8g", 0.25, 0.0267, 0.25], ["F", "8i", 0.196, 0.25, 0.0283]], "relaxed_in": "r²SCAN", "starting_structure": "a calculated one from the Alexandria database"}, "ground_state": {"method": "r²SCAN", "program": "dft", "energy_above_hull_meV_per_atom": 32, "magnetic_order": "antiferromagnetic"}, "notes_on_the_results": {"notes": ["Every transition is moved up by 1.79 eV, which makes the least direct gap 2.65 eV, as in HSE06. That is also its band gap.", "The transition across r²SCAN's least direct gap, at Γ, is forbidden or nearly so: its Kane energy 2|p|²/m is under 0.01 eV. No transition at that point up to 3.0 eV higher has a mean Kane energy of 1 eV.", "Direct absorption that is under 1 per μm, but can still matter in a thick piece, begins at the least direct gap of 2.65 eV.", "Up to 10 eV, the mean ε₂, smoothed by 0.1 eV, has 5 peaks, of which the lowest in energy and the most prominent are 1.0 at 3.5 eV, 4.9 at 5.1 eV, 2.7 at 7.9 eV and 6.8 at 8.7 eV.", "The mean index rises by 0.0452 from 656 to 486 nm, for an Abbe number of 15.3, which doesn't count, since the crystal absorbs at or near those wavelengths.", "Sunlight (AM1.5G) offers 4.5 mA/cm² above the band gap of 2.65 eV, of which a film 500 nm thick on a mirror, with no reflection at its front, absorbs 1.0. With only the radiative loss of a perfect absorber with that gap, a film's efficiency would be 2.1%. That is as uncertain as the absorption near the edge.", "The shift exceeds the gap that it corrects, so the strength of the absorption near the edge is uncertain. Where that absorption is strong, the index is uncertain too, even at long wavelengths. In a magnet one shift for all transitions is crude, and those within an ion's own shell, which colour many such crystals, are missing.", "The remaining notes are on the crystal's structure and ground state.", "The crystal lies 32 meV per atom above another structure of this formula, one built by analogy in space group P2_12_12_1.", "Without a U, the gap in r²SCAN of a compound with moments on an open d shell can be several times too narrow.", "The ground state leaves out spin–orbit coupling, which is strong on Rh, and can change or remove the moments, and with them the order and any gap."]}, "run_times": {"this_property": ["HSE06 single point with band energies (14 atoms, 3×3×3 k-mesh, bands at 5 k-points, spin-polarised): 37 s on 16 vCPUs (Intel Xeon).", "r²SCAN single point with independent-particle optics (14 atoms, 192 k-points, 48-point k-mesh for the optics, 124 bands, k·p interpolation between the k-points, spin-polarised): 51 s on 16 vCPUs (Intel Xeon).", "r²SCAN single point with independent-particle optics (14 atoms, 192 k-points, 1 k-point for the optics, 30 empty bands, spin-polarised): 33 s on 16 vCPUs (AMD EPYC).", "Together these used 32 vCPU-minutes."]}}